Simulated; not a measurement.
{"material": "amorphous SiO₂/largely crystalline HfO₂ with an oxide layer of 75% La and 25% B", "family": "dipole layers between amorphous silica and largely crystalline hafnia", "design": {"dopant": "B", "codopant": "La", "share": 75}, "added_cations_1e14_per_cm2": {"B": 1.81, "La": 5.44}, "method": "Learned potentials made this structure. NEP89 quenched the two films, and PET-MAD relaxed them, and then, with every mass set to 25 u, melted the middle of the stack at 5000 K, held it at 3200 K for 4.5 ps, cooled it to 1400 K in 9 ps and then to 100 K, and relaxed it. r²SCAN at 500 eV (PAW, Γ point, dipole correction) then relaxed it for up to 12 steps, towards 0.12 eV/Å. Atoms tagged 0 stayed where the potentials put them, and those tagged 2 moved as one body. The undoped stacks' and crystalline oxides' values were calculated beforehand in the DFT code, with the same PAW files. A threshold shift is the vacuum step of a blank, which is the same stack with a layer of HfO₂, less this stack's.", "check_against_measurements": "This method missed its check: for six elements, differences between mean shifts were 0.32 V off, where 0.25 was allowed and predicting no change gives 0.44. That supports a large change's direction, and not its size. The other quantities are unchecked.", "limits": "There is no silicon channel, gate metal or fixed charge, and the layer was put at the interface by hand. The potentials have no explicit long-range electrostatics. PET-MAD's energies favour large dipoles more than r²SCAN's do, so it probably exaggerates differences between layers. The slab's free faces can set its gap. The melt's height is fixed by an assumed volume for each oxide, which the added thickness mostly repeats.", "note": "This is one small glass. Its step scatters from glass to glass by 0.6 to 1.2 V, depending on the layer, so only the mean of many is a prediction. A state's shares are as the DFT code divides it among the atoms, and another division would give other shares.", "zero_of_the_shifts": "The blank only adds HfO₂ to HfO₂, which should shift nothing, yet its vacuum step lies 0.26 ± 0.05 V from that of the stack with no layer, for an unknown cause. So the zero of these shifts is unsure by about that much, and those from the blank were mostly more negative than the measured ones.", "threshold_shift_of_all_cells_V": {"mean": -0.609, "standard_error": 0.068, "cells": 127, "mean_from_the_stack_with_no_layer": -0.345}, "r2SCAN": {"vacuum_step_hafnia_less_silica_eV": -1.006, "slab_gap_eV": 4.472, "highest_filled_state_shares": {"Si": 0.0, "O": 0.96, "Hf": 0.04, "B": 0.0, "La": 0.0}, "lowest_empty_state_shares": {"Si": 0.02, "O": 0.4, "Hf": 0.15, "B": 0.0, "La": 0.42}, "threshold_shift_V": -0.595, "largest_force_left_eV_per_angstrom": 0.076, "dopants": {"B": {"effective_coordination_number": 2.97, "oxygen_bond_angstrom": 1.372, "share_of_its_oxygens_on_Si": 0.17, "share_of_its_oxygens_on_Hf": 0.67}, "La": {"effective_coordination_number": 4.98, "oxygen_bond_angstrom": 2.414, "share_of_its_oxygens_on_Si": 0.48, "share_of_its_oxygens_on_Hf": 0.56}}, "Si_O_Si_bridges": 42, "oxygens_on_one_Si": 12, "O_O_bonds": 0}, "structure_from_the_learned_potentials": {"cell_angstrom": [10.5, 10.5, 29.0], "elements": "Si Si Si Si O Si O O O O O O O O Si O Si O O O O Si Si O Si O Si Si O Si O Si O O Si O O Si Si O Si O O O Si O Si O O O O O O O O Si O O O Si O O O O O O Si O O O Si O O O O Hf Hf Hf O O Hf O Hf O Hf O O Hf O O Hf Hf O O Hf Hf O O Hf Hf O O O O Hf O O Hf O Hf O O Hf O O O O O O O Hf O O O O Hf Hf O O O O O Hf Hf O O O O O O O O Hf Hf B La O O La O O O O La O O O La La O O O La B", "tags": "10110101010010101001100110010000001010010001110011011111001011010101111012222222211112211112212111111122111221212121221211121121221112221212222211111111111111111111", "positions_angstrom": [[5.226, 9.424, 11.564], [0.029, 0.477, 6.111], [4.524, 4.267, 14.96], [1.524, 1.015, 9.845], [0.359, 4.674, 5.472], [7.166, 2.988, 10.862], [9.82, 3.483, 7.494], [7.527, 1.493, 11.401], [0.684, 6.24, 7.681], [6.865, 9.516, 11.736], [0.181, 1.954, 5.459], [3.672, 9.9, 7.763], [10.239, 7.46, 9.946], [10.15, 7.222, 5.483], [4.604, 3.853, 9.417], [7.643, 7.976, 5.561], [10.34, 6.134, 9.064], [6.54, 6.491, 7.359], [8.519, 3.264, 5.191], [4.768, 10.056, 10.139], [1.575, 4.118, 12.236], [5.299, 6.483, 8.371], [2.772, 0.63, 7.162], [2.996, 4.14, 14.421], [8.099, 10.498, 11.221], [7.267, 3.893, 7.413], [9.726, 9.904, 8.632], [3.097, 0.53, 12.624], [4.418, 3.445, 7.862], [9.18, 8.419, 5.987], [9.658, 9.838, 5.312], [4.358, 3.107, 6.292], [4.987, 6.878, 5.28], [2.139, 1.494, 8.39], [2.053, 3.201, 13.506], [1.559, 10.446, 6.319], [2.327, 10.139, 13.754], [0.732, 6.16, 6.051], [6.57, 6.749, 5.77], [5.234, 7.977, 8.916], [3.713, 6.039, 5.943], [9.44, 8.628, 7.606], [3.912, 6.239, 7.547], [5.643, 2.909, 10.211], [4.002, 9.033, 9.116], [10.103, 6.194, 17.968], [8.556, 4.02, 8.368], [9.779, 0.637, 7.555], [4.608, 10.495, 12.624], [0.778, 2.575, 14.251], [2.232, 6.563, 5.55], [0.916, 2.405, 10.388], [5.329, 5.358, 9.552], [9.139, 10.126, 12.406], [8.283, 3.17, 9.684], [1.582, 3.886, 10.632], [7.074, 5.351, 5.12], [8.817, 5.601, 8.691], [7.269, 4.169, 11.927], [9.993, 3.36, 5.882], [0.673, 5.012, 9.947], [2.317, 0.353, 11.16], [3.708, 4.437, 5.595], [0.553, 10.202, 9.572], [3.584, 1.677, 6.203], [3.079, 2.081, 12.944], [7.146, 3.866, 5.788], [3.136, 3.894, 10.113], [2.721, 8.335, 9.755], [8.524, 10.105, 9.708], [2.549, 8.902, 14.897], [5.812, 2.971, 5.558], [0.663, 5.614, 20.261], [0.73, 6.746, 23.827], [7.733, 6.746, 23.82], [4.233, 0.127, 22.349], [5.982, 2.792, 23.45], [7.732, 0.129, 22.351], [5.982, 4.262, 22.057], [9.484, 6.791, 21.864], [9.481, 2.791, 23.457], [6.21, 8.526, 17.934], [6.635, 1.954, 16.266], [8.329, 2.71, 15.759], [7.897, 9.565, 14.025], [5.983, 6.79, 21.864], [9.483, 4.263, 22.066], [9.795, 7.539, 16.36], [4.027, 8.687, 15.534], [4.035, 2.923, 19.619], [7.765, 9.726, 18.58], [7.733, 5.377, 22.347], [7.728, 3.939, 23.877], [4.35, 5.67, 20.225], [0.732, 5.379, 22.353], [0.644, 4.493, 18.35], [0.445, 3.45, 16.709], [6.21, 0.632, 17.982], [4.516, 4.553, 18.405], [2.424, 1.526, 19.744], [0.928, 2.871, 19.534], [7.542, 3.005, 20.185], [2.479, 1.543, 21.867], [2.481, 9.515, 22.066], [9.556, 1.799, 19.772], [0.664, 0.5, 20.257], [6.862, 0.241, 15.2], [0.73, 0.129, 22.353], [5.984, 1.54, 21.867], [5.893, 7.22, 19.681], [2.478, 6.794, 21.869], [9.201, 0.827, 18.058], [4.232, 5.378, 22.348], [2.088, 7.647, 13.928], [4.234, 6.744, 23.823], [9.216, 3.777, 18.92], [9.481, 9.514, 22.061], [4.233, 3.937, 23.875], [4.266, 0.408, 20.097], [5.983, 9.512, 22.06], [5.853, 1.837, 19.662], [7.72, 0.434, 20.206], [7.936, 5.428, 20.148], [0.732, 1.497, 23.828], [7.745, 8.147, 19.976], [9.678, 7.203, 19.706], [2.482, 2.791, 23.453], [8.342, 6.36, 15.839], [7.731, 9.188, 23.878], [0.729, 9.189, 23.878], [0.948, 8.11, 19.693], [4.424, 5.003, 16.408], [2.432, 6.831, 19.814], [2.481, 8.042, 23.454], [4.233, 9.186, 23.877], [0.732, 3.94, 23.88], [1.542, 9.263, 16.112], [7.732, 1.497, 23.826], [5.999, 5.922, 18.238], [4.231, 1.495, 23.822], [2.482, 4.264, 22.064], [9.481, 1.542, 21.87], [5.982, 8.04, 23.45], [9.481, 8.041, 23.45], [8.165, 4.147, 19.713], [4.05, 9.744, 17.712], [5.395, 5.355, 14.1], [2.382, 0.931, 17.831], [6.011, 6.926, 15.966], [4.007, 8.054, 19.323], [4.825, 7.909, 11.843], [5.258, 2.834, 15.148], [5.941, 3.108, 17.959], [6.404, 6.303, 12.258], [0.617, 6.371, 15.309], [0.167, 6.673, 12.974], [9.318, 8.577, 18.047], [0.439, 1.013, 16.349], [1.191, 8.285, 11.404], [6.988, 7.841, 13.961], [2.527, 5.352, 18.357], [9.345, 9.208, 15.28], [9.644, 4.314, 14.957], [0.929, 6.851, 14.046]]}, "structure_after_r2SCAN": {"cell_angstrom": [10.5, 10.5, 29.0], "elements": "Si Si Si Si O Si O O O O O O O O Si O Si O O O O Si Si O Si O Si Si O Si O Si O O Si O O Si Si O Si O O O Si O Si O O O O O O O O Si O O O Si O O O O O O Si O O O Si O O O O Hf Hf Hf O O Hf O Hf O Hf O O Hf O O Hf Hf O O Hf Hf O O Hf Hf O O O O Hf O O Hf O Hf O O Hf O O O O O O O Hf O O O O Hf Hf O O O O O Hf Hf O O O O O O O O Hf Hf B La O O La O O O O La O O O La La O O O La B", "tags": "10110101010010101001100110010000001010010001110011011111001011010101111012222222211112211112212111111122111221212121221211121121221112221212222211111111111111111111", "positions_angstrom": [[5.227, 9.527, 11.532], [0.029, 0.477, 6.111], [4.651, 4.545, 14.854], [1.513, 1.055, 9.853], [0.359, 4.674, 5.472], [7.154, 3.05, 10.848], [9.82, 3.483, 7.494], [7.539, 1.578, 11.436], [0.684, 6.24, 7.681], [6.862, 9.627, 11.656], [0.181, 1.954, 5.459], [3.672, 9.9, 7.763], [10.219, 7.496, 9.921], [10.15, 7.222, 5.483], [4.608, 3.858, 9.408], [7.643, 7.976, 5.561], [10.33, 6.158, 9.054], [6.54, 6.491, 7.359], [8.519, 3.264, 5.191], [4.751, 10.113, 10.098], [1.616, 4.23, 12.176], [5.299, 6.483, 8.371], [2.772, 0.63, 7.162], [3.142, 4.401, 14.268], [8.102, 10.592, 11.156], [7.267, 3.893, 7.413], [9.726, 9.904, 8.632], [3.126, 0.687, 12.618], [4.418, 3.445, 7.862], [9.18, 8.419, 5.987], [9.658, 9.838, 5.312], [4.358, 3.107, 6.292], [4.987, 6.878, 5.28], [2.139, 1.494, 8.39], [2.205, 3.382, 13.434], [1.559, 10.446, 6.319], [2.368, 10.434, 13.854], [0.732, 6.16, 6.051], [6.57, 6.749, 5.77], [5.233, 7.978, 8.926], [3.713, 6.039, 5.943], [9.44, 8.628, 7.606], [3.912, 6.239, 7.547], [5.638, 2.903, 10.196], [4.005, 9.044, 9.114], [10.317, 6.595, 17.862], [8.556, 4.02, 8.368], [9.779, 0.637, 7.555], [4.608, 10.579, 12.598], [0.979, 2.748, 14.24], [2.232, 6.563, 5.55], [0.909, 2.45, 10.376], [5.338, 5.358, 9.542], [9.193, 10.216, 12.288], [8.285, 3.164, 9.674], [1.585, 3.93, 10.592], [7.074, 5.351, 5.12], [8.817, 5.601, 8.691], [7.244, 4.298, 11.829], [9.993, 3.36, 5.882], [0.655, 5.039, 9.924], [2.306, 0.418, 11.184], [3.708, 4.437, 5.595], [0.54, 10.24, 9.582], [3.584, 1.677, 6.203], [3.206, 2.257, 12.832], [7.146, 3.866, 5.788], [3.129, 3.918, 10.064], [2.714, 8.358, 9.738], [8.488, 10.162, 9.647], [2.594, 9.098, 14.863], [5.812, 2.971, 5.558], [0.911, 6.024, 20.123], [0.964, 7.171, 23.685], [7.967, 7.171, 23.678], [4.467, 0.552, 22.208], [6.216, 3.217, 23.308], [7.966, 0.554, 22.209], [6.216, 4.687, 21.915], [9.719, 7.216, 21.722], [9.716, 3.216, 23.315], [6.513, 8.828, 17.78], [6.792, 2.291, 16.115], [8.436, 3.078, 15.554], [7.95, 9.835, 13.956], [6.218, 7.215, 21.722], [9.717, 4.687, 21.924], [10.132, 7.944, 16.256], [4.05, 8.957, 15.534], [4.232, 3.283, 19.472], [8.027, 10.094, 18.45], [7.967, 5.802, 22.205], [7.962, 4.364, 23.735], [4.583, 6.038, 20.09], [0.967, 5.804, 22.211], [0.871, 4.897, 18.207], [0.596, 3.811, 16.606], [6.461, 0.97, 17.864], [4.706, 4.901, 18.283], [2.647, 1.871, 19.584], [1.186, 3.238, 19.334], [7.712, 3.436, 20.011], [2.713, 1.968, 21.725], [2.715, 9.94, 21.924], [9.787, 2.208, 19.636], [0.879, 0.9, 20.118], [6.917, 0.545, 15.097], [0.964, 0.554, 22.211], [6.218, 1.964, 21.725], [6.188, 7.545, 19.538], [2.713, 7.218, 21.727], [9.419, 1.242, 17.923], [4.466, 5.803, 22.206], [2.217, 7.896, 13.786], [4.468, 7.169, 23.681], [9.471, 4.206, 18.863], [9.715, 9.939, 21.919], [4.467, 4.362, 23.733], [4.499, 0.792, 19.955], [6.217, 9.936, 21.918], [6.083, 2.208, 19.517], [7.968, 0.84, 20.066], [8.122, 5.856, 20.01], [0.966, 1.922, 23.686], [8.002, 8.554, 19.857], [9.954, 7.629, 19.581], [2.716, 3.216, 23.311], [8.661, 6.686, 15.676], [7.965, 9.613, 23.736], [0.963, 9.614, 23.736], [1.229, 8.516, 19.555], [4.564, 5.296, 16.289], [2.694, 7.224, 19.678], [2.715, 8.466, 23.312], [4.467, 9.611, 23.735], [0.966, 4.364, 23.738], [1.432, 9.264, 15.98], [7.966, 1.921, 23.684], [6.228, 6.218, 18.105], [4.466, 1.92, 23.68], [2.716, 4.689, 21.922], [9.716, 1.967, 21.728], [6.217, 8.465, 23.308], [9.715, 8.465, 23.308], [8.369, 4.568, 19.586], [4.396, 10.091, 17.609], [5.559, 5.603, 14.009], [2.614, 1.2, 17.678], [6.313, 7.148, 15.88], [4.307, 8.416, 19.213], [4.822, 8.015, 11.802], [5.354, 3.104, 15.03], [6.115, 3.433, 17.799], [6.474, 6.493, 12.14], [0.91, 6.583, 15.295], [0.358, 6.686, 12.978], [9.602, 8.985, 17.928], [0.65, 1.38, 16.25], [1.189, 8.363, 11.373], [7.091, 8.093, 13.865], [2.75, 5.75, 18.222], [9.367, 9.521, 15.209], [9.829, 4.695, 14.826], [1.154, 6.991, 14.008]]}, "run_times": ["melt and quench of 2 cells with the learned potential PET-MAD, 64 runs (164 atoms): 2,073 to 5,187 s each on 4 vCPUs (AMD EPYC, Intel Xeon).", "r²SCAN relaxation, 127 runs (164 atoms): 141 to 1,256 s each on 16 vCPUs (AMD EPYC, Intel Xeon).", "HSE06 single point, 4 runs (164 atoms): 614 to 1,033 s each on 16 vCPUs (Intel Xeon)."]}